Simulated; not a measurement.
{"formula": "Cs4I3Cl", "space_group": "Cmmm", "property": "Bader charges", "method": {"name": "r²SCAN+rVV10, with Bader's analysis of the density", "program": "our DFT code", "known_error": "In our tests on over 100 crystals, our DFT code's and VASP's mean charges of an element differed by 0.01 e in the median, and by about 0.3 e at most, in perchlorates, where our DFT code's match a calculation with all the electrons."}, "notes": ["A Bader charge is not an oxidation state: in a salt it's usually smaller, and in an alloy it also counts how the atoms share the space.", "Our own script averages the atoms' charges, and gives any maximum of the density on a bond between two like atoms of a non-metal or metalloid to those atoms.", "The values leave out spin–orbit coupling.", "The remaining notes are on the crystal's structure and ground state.", "The gap of a halide in r²SCAN+rVV10 is typically 25 to 35% too narrow, by our tests.", "With spin–orbit coupling a gap in r²SCAN+rVV10 is usually too narrow, so it needn't be nearer the real one than the gap without."], "values": {"mean_charges_e": {"Cs": 0.82, "I": -0.81, "Cl": -0.87}, "mean_basin_volumes_Å3": {"Cs": 41.9, "I": 62.8, "Cl": 43.5}}, "structure": {"cell": {"a": 10.609, "b": 14.991, "c": 5.297}, "sites": [["Cs", "4g", 0.2305, 0, 0], ["Cs", "4j", 0, 0.2388, 0.5], ["I", "2c", 0.5, 0, 0.5], ["I", "4e", 0.25, 0.25, 0], ["Cl", "2d", 0, 0, 0.5]], "relaxed_in": "r²SCAN+rVV10", "starting_structure": "a calculated one from the Alexandria database"}, "ground_state": {"method": "r²SCAN+rVV10", "program": "our DFT code", "energy_above_hull_meV_per_atom": 57, "magnetic_order": "none"}, "notes_on_the_results": {"notes": ["The basins leave out 5% of the cell, where the density is under 0.001 electrons per bohr³."]}, "run_times": {"this_property": ["Our DFT code, r²SCAN+rVV10 single point with Bader charges (8 atoms, 96 k-points): 33 s on 4 vCPUs (Intel Xeon)."]}}